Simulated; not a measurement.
{"formula": "TiNb6Rh2", "space_group": "C2/m", "property": "Bader charges", "method": {"name": "r²SCAN, with Bader's analysis of the density", "program": "our DFT code", "known_error": "In our tests on over 100 crystals, our DFT code's and VASP's mean charges of an element differed by 0.01 e in the median, and by about 0.3 e at most, in perchlorates, where our DFT code's match a calculation with all the electrons."}, "notes": ["Sites are numbered by element in the order of the structure's list, and are given only where an element's atoms differ by 0.05 e or more.", "A Bader charge is not an oxidation state: in a salt it's usually smaller, and in an alloy it also counts how the atoms share the space.", "Our own script averages the atoms' charges, and gives any maximum of the density on a bond between two like atoms of a non-metal or metalloid to those atoms.", "Electrons between the atoms, as in an electride, count as an atom's unless the density has a maximum there."], "values": {"mean_charges_e": {"Ti": 1.24, "Nb": 0.3, "Rh": -1.53}, "charges_of_unlike_sites_e": {"Nb1": 0.32, "Nb2": 0.26, "Nb3": 0.34}, "mean_basin_volumes_Å3": {"Ti": 10.6, "Nb": 16.5, "Rh": 20.9}}, "structure": {"cell": {"a": 10.207, "b": 3.288, "c": 9.6, "beta": 109.99}, "sites": [["Ti", "2a", 0, 0, 0], ["Nb", "4i", 0.0048, 0, 0.6713], ["Nb", "4i", 0.3272, 0, 0.1107], ["Nb", "4i", 0.3312, 0, 0.4443], ["Rh", "4i", 0.3413, 0, 0.7862]], "relaxed_in": "r²SCAN", "starting_structure": "a calculated one from the Alexandria database"}, "ground_state": {"method": "r²SCAN", "program": "our DFT code", "energy_above_hull_meV_per_atom": 43, "magnetic_order": "none"}, "run_times": {"this_property": ["Our DFT code, r²SCAN single point with Bader charges (9 atoms, 675 k-points): 19 s on 16 vCPUs (AMD EPYC)."]}}